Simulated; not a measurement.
{"material": "Pnma Pt₂Ge₃(100) on Pbcn W₂C(101)", "family": "joints between two conductors", "design": {"substrate": "W2C", "film": "Pt2Ge3", "fit": 1}, "method": "One abrupt interface between two stoichiometric slabs in vacuum, at 0 K, with the film strained to the substrate. Indices are on the axes of each space group's standard setting. Each crystal was relaxed beforehand in r²SCAN+rVV10 in VASP. The learned potential PET-MAD ranked its faces and endings, and with D3 chose the arrangement, and but for magnetic metals and some other magnets set the film's thinning and inner displacements and each slab's far face, which DFT holds as they are. r²SCAN+rVV10 in our DFT code (PAW, 480 eV, dipole correction) relaxed up to 6 Å on each side of the interface, and the same atoms of each slab alone, for up to three pairs of endings. The values are those of the pair with the highest work of separation less the cost of its two cuts, which is the potential's less what the bare slabs gain in DFT.", "check_against_measurements": {"summary": "The works were compared with published values for 30 pairs. The 6 pairs of solid elements, whose values rest on estimated surface energies, were 0.27 J/m² off (root mean square), but the 24 of a metal on a carbide, nitride or boride, mostly measured as liquid drops and then raised by 28% (the median by which the solid metals' calculated surface energies exceed their liquids' measured surface tensions), were 1.3 J/m² too high on average, and their differences hardly beat predicting none (1.15 against 1.26 J/m²). The work functions of 41 faces, nearly all of elements, were 0.31 eV off, and 0.11 eV too low on average. Works between other compounds, and the distance, are unchecked. About a fifth of the library was added after this comparison: most of its magnets, ordered alloys and semimetals, every crystal of over 24 atoms, and those with Pr, Nd or a noble gas.", "properties": {"work of separation": {"bar": "missed, with an error in a change of 1.18 J/m², against a bar of 0.45 and 1.44 for predicting no change", "least_change_taken_as_resolved": "1.45 J/m²"}, "contact potential": {"bar": "missed, with an error in a change of 0.41 eV, against a bar of 0.30 and 0.82 for predicting no change", "least_change_taken_as_resolved": "0.45 eV"}}}, "warnings": ["Nothing tests how far the two crystals would react in time, or whether this interface could be grown. Other faces, endings or oxygen contents can give very different values."], "caution": "Some of these results are doubtful; see the notes after them.", "substrate": {"formula": "W2C", "space_group": "Pbcn", "lattice_lengths_A": [4.705, 6.063, 5.194], "face": "(101)", "cells_in_the_ending": 1, "outer_planes_before_relaxing": "W, W₂ at 1.2 Å, WC₂ at 1.5 Å, W at 1.7 Å (the cut goes through a plane of W₂, and leaves it partly filled, with W)", "on_the_relaxed_bare_face": "each element's outermost atom lies at a depth of 0.0 Å for W and 0.7 Å for C", "bare_work_function_eV": 4.28}, "film": {"formula": "Pt2Ge3", "space_group": "Pnma", "lattice_lengths_A": [16.372, 3.434, 6.205], "face": "(100)", "cells_in_the_ending": 1, "outer_planes_before_relaxing": "Pt, Ge at 1.0 Å, Ge at 1.6 Å, Pt at 2.6 Å", "on_the_relaxed_bare_face": "each element's outermost atom lies at a depth of 0.0 Å for Pt and 0.5 Å for Ge", "note": "The lattice lengths are the unstrained crystal's, and the bare levels the strained film's.", "bare_work_function_eV": 4.65}, "fit": "2 cells of Pt₂Ge₃(100) on 1 of W₂C(101), with [001] along [010], in 42.5 Å² and 82 atoms; the film is strained by +2.0% and −2.3% in the plane and +0.2% along its normal", "values": {"work_of_separation_J_per_m2": 3.98, "shortest_distance_across_A": 2.18, "contact_potential_eV": 0.36}, "standard_errors": {}, "definitions": {"work_of_separation_J_per_m2": "The energy to part the interface into two relaxed slabs, with the film still strained.", "shortest_distance_across_A": "The shortest distance between an atom of the substrate and one of the film.", "contact_potential_eV": "The film's work function less the substrate's, on the bare faces that join."}, "search": ["the learned potential PET-MAD, with D3's dispersion, relaxed 120 placings of 6 pairs of endings, and has a work of separation of 4.03 J/m² for this one", "W₂C ends, before relaxing and in one cell of its face, in W, W₂ at 1.2 Å, WC₂ at 1.5 Å, W at 1.7 Å (the cut goes through a plane of W₂, and leaves it partly filled, with W)", "Pt₂Ge₃ ends, before relaxing and in one cell of its face, in Pt, Ge at 1.0 Å, Ge at 1.6 Å, Pt at 2.6 Å"], "other_endings": ["in the same DFT with W₂C ending in W₂, WC₂ at 0.4 Å, W at 0.6 Å, W₂ at 1.8 Å, which ranks 0.26 J/m² behind: contact potential +0.10 eV and work of separation 3.63 J/m², with a bare work function of 4.54 eV for W₂C and Pt–C nearest across (its joined cell's furthest atom, of Pt, moved 0.40 Å)", "in the same DFT with Pt₂Ge₃ ending in Ge, Ge at 0.7 Å, Pt₂ at 1.8 Å, Ge at 3.0 Å, which ranks 0.45 J/m² behind: contact potential +0.53 eV and work of separation 3.52 J/m², with a bare work function of 4.81 eV for Pt₂Ge₃ and Ge–W nearest across (its joined cell's furthest atom, of Ge, moved 1.00 Å)"], "bonding": "shortest distance across 2.18 Å (Pt–C, the film's atom first); contacts within 1.17 times their covalent radii and 0.7 Å of both atoms' shortest: Pt–C 2.4 per nm² at 2.18 Å, Ge–W 16.5 per nm² at 2.62–3.10 Å, Pt–W 21.2 per nm² at 2.67–2.95 Å", "structure": {"cell_A": [[6.063, 0.0, 0.0], [0.0, 7.008, 0.0], [0.0, 0.0, 40.96]], "symbols": "W C C W W W W C C W W W W C C W W W W C C W W W W C C W W W W C C W W W W C C W W W Ge Ge Pt Pt Ge Ge Pt Ge Ge Pt Ge Ge Pt Pt Ge Ge Pt Ge Ge Pt Ge Ge Pt Pt Ge Ge Pt Ge Ge Pt Ge Ge Pt Pt Ge Ge Pt Ge Ge Pt", "substrate_atoms": 42, "positions_from_the_learned_potential_A": [[0.81, 2.89, 6.9], [2.15, 1.39, 6.68], [0.67, 4.93, 6.83], [0.76, 6.92, 7.23], [3.6, 0.17, 7.39], [2.33, 4.92, 8.29], [5.31, 4.83, 8.42], [3.79, 3.45, 8.49], [5.32, 6.94, 8.62], [5.32, 2.06, 8.8], [2.31, 2.04, 8.84], [3.8, 6.78, 10.05], [0.77, 6.78, 10.1], [2.29, 5.33, 10.34], [0.75, 1.85, 10.33], [0.73, 3.93, 10.6], [3.77, 3.88, 10.67], [2.29, 1.73, 11.79], [5.32, 1.69, 11.84], [3.77, 0.27, 12.1], [5.33, 3.78, 12.1], [5.32, 5.86, 12.35], [2.29, 5.82, 12.4], [3.79, 3.67, 13.53], [0.75, 3.62, 13.58], [2.3, 2.2, 13.81], [0.74, 5.72, 13.84], [0.74, 0.8, 14.12], [3.79, 0.75, 14.18], [2.27, 5.6, 15.3], [5.33, 5.58, 15.34], [3.79, 4.15, 15.58], [5.31, 0.64, 15.67], [5.36, 2.74, 15.79], [2.33, 2.66, 15.84], [3.66, 0.52, 17.02], [0.89, 0.5, 17.02], [2.25, 6.02, 17.47], [0.78, 2.6, 17.28], [0.65, 4.65, 17.54], [3.73, 4.65, 17.61], [2.36, 2.57, 18.7], [2.28, 3.67, 34.28], [5.39, 5.42, 33.59], [1.65, 5.42, 32.53], [4.01, 3.67, 32.39], [0.19, 3.67, 31.32], [3.39, 5.42, 30.66], [1.05, 5.42, 29.65], [4.86, 5.42, 28.63], [1.83, 3.67, 28.09], [4.08, 3.66, 27.05], [0.36, 3.64, 26.07], [3.22, 5.4, 25.42], [0.97, 5.4, 24.36], [4.64, 3.66, 24.13], [2.37, 3.73, 23.04], [5.05, 5.37, 22.33], [1.31, 5.75, 21.43], [3.45, 5.04, 20.3], [0.58, 3.75, 20.19], [5.08, 2.5, 18.58], [2.28, 0.16, 34.28], [5.39, 1.92, 33.59], [1.65, 1.91, 32.53], [4.01, 0.16, 32.39], [0.19, 0.16, 31.32], [3.39, 1.91, 30.66], [1.05, 1.91, 29.65], [4.86, 1.92, 28.63], [1.83, 0.17, 28.09], [4.08, 0.15, 27.05], [0.36, 0.13, 26.07], [3.22, 1.9, 25.42], [0.97, 1.89, 24.36], [4.66, 0.08, 24.14], [2.4, 0.15, 23.18], [5.34, 1.9, 22.5], [1.7, 1.89, 21.53], [4.03, 1.36, 20.48], [1.22, 0.38, 19.64], [5.09, 6.54, 19.1]], "relaxed_positions_A": [[0.81, 2.89, 6.9], [2.15, 1.39, 6.68], [0.67, 4.93, 6.83], [0.76, 6.92, 7.23], [3.6, 0.17, 7.39], [2.33, 4.92, 8.29], [5.31, 4.83, 8.42], [3.79, 3.45, 8.49], [5.32, 6.94, 8.62], [5.32, 2.06, 8.8], [2.31, 2.04, 8.84], [3.8, 6.78, 10.05], [0.77, 6.78, 10.1], [2.29, 5.33, 10.34], [0.75, 1.85, 10.33], [0.73, 3.93, 10.6], [3.77, 3.88, 10.67], [2.29, 1.73, 11.79], [5.32, 1.69, 11.84], [3.77, 0.27, 12.1], [5.33, 3.78, 12.1], [5.32, 5.86, 12.35], [2.29, 5.82, 12.4], [3.79, 3.65, 13.54], [0.76, 3.6, 13.56], [2.31, 2.18, 13.82], [0.74, 5.7, 13.84], [0.74, 0.77, 14.12], [3.8, 0.73, 14.17], [2.28, 5.57, 15.3], [5.34, 5.54, 15.33], [3.78, 4.13, 15.58], [5.32, 0.61, 15.65], [5.36, 2.72, 15.83], [2.33, 2.63, 15.86], [3.69, 0.51, 17.01], [0.9, 0.46, 17.0], [2.28, 6.01, 17.44], [0.78, 2.57, 17.31], [0.66, 4.64, 17.61], [3.74, 4.61, 17.62], [2.32, 2.62, 18.73], [2.29, 3.64, 34.3], [5.4, 5.4, 33.61], [1.66, 5.39, 32.55], [4.02, 3.64, 32.41], [0.2, 3.64, 31.33], [3.4, 5.39, 30.67], [1.06, 5.39, 29.67], [4.87, 5.39, 28.65], [1.83, 3.64, 28.1], [4.09, 3.63, 27.07], [0.36, 3.61, 26.09], [3.23, 5.37, 25.44], [0.98, 5.37, 24.38], [4.67, 3.63, 24.17], [2.39, 3.69, 23.09], [5.09, 5.31, 22.37], [1.38, 5.66, 21.5], [3.48, 5.03, 20.31], [0.51, 3.67, 20.29], [5.08, 2.46, 18.6], [2.29, 0.14, 34.3], [5.4, 1.89, 33.61], [1.66, 1.88, 32.55], [4.02, 0.13, 32.41], [0.2, 0.14, 31.33], [3.4, 1.88, 30.67], [1.06, 1.89, 29.67], [4.87, 1.89, 28.65], [1.83, 0.14, 28.1], [4.09, 0.12, 27.07], [0.36, 0.1, 26.09], [3.23, 1.87, 25.44], [0.98, 1.87, 24.38], [4.69, 0.06, 24.16], [2.43, 0.13, 23.22], [5.38, 1.89, 22.5], [1.75, 1.84, 21.51], [4.04, 1.34, 20.51], [1.27, 0.28, 19.65], [5.07, 6.56, 19.08]], "largest_force_eV_per_A": 0.078}, "notes_on_the_results": {"warnings": ["The joined cell has rearranged, moving an atom of Pt in Pt₂Ge₃ by 1.3 Å, and another search could end elsewhere."]}, "run_times": ["structure search with the learned potential PET-MAD and D3 (82 atoms): 283 s on 16 vCPUs (Intel Xeon).", "r²SCAN+rVV10 relaxation of a slab in our DFT code, 7 runs (40 to 82 atoms): 78 to 441 s each on 16 vCPUs (Intel Xeon).", "r²SCAN+rVV10 single point of a slab in our DFT code, 7 runs (40 to 82 atoms): 55 to 529 s each on 16 vCPUs (Intel Xeon)."]}